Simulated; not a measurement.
{"formula": "Mg5ZnGa6", "space_group": "Immm", "property": "optical response and colour of a metal", "method": {"name": "r²SCAN", "program": "dft", "known_error": "In our tests on 21 metals, its reflectance near 633 nm missed the measured one by 4 percentage points in the median, but by 19 to 28 in copper, TiN and AuAl₂, and in an earlier test by 38 in VN."}, "notes": ["The spectrum is that of independent particles, without local fields or spin–orbit coupling. The free electrons' damping isn't calculated, but taken as 0.1 eV. The transitions between bands are smeared by 0.1 eV, and their lifetimes, which would smooth peaks and dips, are left out.", "A reflectance is a flat surface's at normal incidence, and the colour is that of its mirror reflection in daylight. They and ε are means over polarisations. The film is free-standing and has that mean ε, and the sunlight is AM1.5G. The sphere is far smaller than the wavelength, and a value for a range is a mean over photon energy. The dip is the lowest clear local minimum from 390 to 750 nm, and its place is only rough.", "The lowest plasmon is taken as the first energy at which ε₁ rises through zero with an ε₂ under 2, or under 5 if that zero is sharp. The strongest peak of energy loss can lie far higher. Over 8 eV ε₁ often grazes zero, so the plasmon can be many eV wide, and another zero could have counted. Its energy hasn't been tested against measurement."], "structure": {"cell": {"a": 4.196, "b": 8.131, "c": 12.641}, "sites": [["Mg", "2a", 0, 0, 0], ["Mg", "4i", 0, 0, 0.3439], ["Mg", "4j", 0.5, 0, 0.1696], ["Zn", "2d", 0.5, 0, 0.5], ["Ga", "4h", 0, 0.2522, 0.5], ["Ga", "8l", 0, 0.2498, 0.1659]], "relaxed_in": "r²SCAN", "starting_structure": "a calculated one from the Alexandria database"}, "values": {"unscreened_plasma_energy_of_free_electrons_eV": 8.95, "least_unscreened_plasma_energy_over_polarisations_eV": 8.1, "polarisation_of_plasmon_and_onset": "along c", "lowest_plasmon_eV": 13.27, "interband_onset_eV": null, "reflectance_percent": {"450 nm": 79, "550 nm": 79, "633 nm": 78, "650 nm": 77}, "permittivity_at_633_nm": {"ε1": -23, "ε2": 24}, "dip_in_reflectance": {"wavelength_nm": 690, "reflectance_percent": 76}, "interband_ε2": {"0.5 eV": 72, "0.75 eV": 29, "1 eV": 39, "1.25 eV": 35, "1.5 eV": 19, "2 eV": 23, "3 eV": 11, "5 eV": 2.0}, "plasmonic_quality_−ε1/ε2_at_633_nm": 0.95, "colour_CIELAB": {"L*": 91, "a*": 0, "b*": 0, "C*": 0}, "sunlight_absorbed_by_an_opaque_piece_percent": 16, "daylight_through_a_10_nm_film_percent": 14, "width_of_hyperbolic_range_eV": 0.0, "absorption_of_a_small_sphere_in_water_um2_per_um3": {"400 to 700 nm": 6.9, "700 to 1350 nm": 2.0}, "mean_interband_ε2_from_800_to_2500_nm": 35}, "ground_state": {"method": "r²SCAN", "program": "dft", "energy_above_hull_meV_per_atom": 70, "magnetic_order": "none"}, "notes_on_the_results": {"notes": ["The free electrons' plasma energy is 8.95 eV (9.3 along a, 8.1 along b and 9.4 along c). The plasmon is given for light polarised along c, where the crystal conducts best. With the transitions between bands, the lowest plasmon lies at 13.27 eV, where that polarisation's ε₁ rises through zero and ε₂, with the free electrons' part, is 0.13.", "Up to 8 eV, the mean ε₂ of the transitions between bands has local peaks of 45 at 1.1 eV and 23 at 2.0 eV. For light polarised along c, the ε₂ of the transitions between bands is already over 1 at 0.3 eV, the lowest energy that is looked at, so no onset is given. A clear window, in which it stays under 1 just above the plasmon, is looked for only where the plasmon lies under 5 eV.", "At 633 nm, by axis, ε is −32 + 19i along a, −2.8 + 35i along b and −33 + 19i along c. Depending on the polarisation, it reflects 85% along a, 63% along b and 85% along c, a contrast of 22 points.", "Between 0.5 and 5 eV, a small sphere of it in water absorbs with its most prominent peak at 1.71 eV, where its cross-section for each volume is 5.2 μm² per μm³ and ε is −5.2 + 16i for the polarisation that absorbs most. By 5 eV that cross-section has risen further, to 58. The sphere's plasmon needs ε₁ near −3.5 and a small ε₂.", "From 1.81 eV to 1.90 eV, ε₁ is negative for one polarisation and positive for another. But to count as hyperbolic it has to be larger in size than ε₂ in both, and no such range is 0.05 eV wide. Within that stretch it comes nearest at 1.84 eV, where ε is −36 + 20i along a, 1.0 + 25i along b and −37 + 21i along c."]}, "run_times": {"this_property": ["r²SCAN single point with independent-particle optics (12 atoms, 288 k-points, 72-point k-mesh for the optics, 137 bands, k·p interpolation between the k-points): 57 s on 4 vCPUs (AMD EPYC)."]}}